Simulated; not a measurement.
{"formula": "CaLa2Zn2", "space_group": "Cmcm", "property": "plasma frequency and Fermi velocity", "method": {"name": "r²SCAN", "program": "The DFT code and BoltzTraP2 26.3.1", "known_error": "In our tests on 28 metals, its plasma frequencies missed the measured ones by 13% in the median and were mostly too high, most of all in the magnets Fe and FeSn, at 1.7 and 2.6 times the measured."}, "notes": ["BoltzTraP2 interpolated the bands from 936 irreducible k-points. The sums over the Fermi surface are at 300 K, without spin–orbit coupling. The plasma frequency is Drude's, unscreened. All electrons are taken to have one mean free path λ, which isn't calculated. Correlations that make electrons heavier are left out."], "structure": {"cell": {"a": 3.688, "b": 28.475, "c": 5.353}, "sites": [["Ca", "4c", 0, 0.14, 0.25], ["La", "4c", 0, 0.7714, 0.25], ["La", "4c", 0, 0.954, 0.25], ["Zn", "4c", 0, 0.3614, 0.25], ["Zn", "4c", 0, 0.5487, 0.25]], "relaxed_in": "r²SCAN", "starting_structure": "a calculated one from the Alexandria database"}, "values": {"plasma_frequency_eV": 2.62, "rms_fermi_velocity_1e5_m_per_s": 2.65, "resistivity_times_mean_free_path_1e-16_ohm_m2": 21.5, "lowest_plasma_frequency_eV": 2.12, "highest_plasma_frequency_eV": 2.84, "resistivity_times_mean_free_path_along_best_axis_1e-16_ohm_m2": 18.4, "resistivity_times_mean_free_path_along_worst_axis_1e-16_ohm_m2": 30.0}, "ground_state": {"method": "r²SCAN", "program": "dft", "energy_above_hull_meV_per_atom": 50, "magnetic_order": "none"}, "notes_on_the_results": {"notes": ["The plasma frequency is 2.84 eV along c, 2.82 along a and 2.12 along b, with a root mean square of 2.62. On their own k-mesh, these sums have 1.05 states per eV and atom at the Fermi level.", "The resistivity times λ is 18.4 × 10⁻¹⁶ Ω m² along c, 19.2 along a and 30.0 along b, with a harmonic mean of 21.5."]}, "run_times": {"this_property": ["r²SCAN single point with band energies, 7 runs (10 atoms, 288 k-points): from 20 s (bands at 80 k-points) to 1.8 min (bands at 936 k-points) on 16 vCPUs (Intel Xeon), summing to 5.5 min.", "BoltzTraP2, band interpolation and Boltzmann transport, 4 runs (10 atoms): from 3 s (8 bands, 152 irreducible k-points) to 6 s (8 bands, 936 irreducible k-points) on 4 vCPUs (AMD EPYC), summing to 17 s.", "Together these used 89 vCPU-minutes."]}}